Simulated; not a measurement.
{"formula": "Ba2Sr2In2N", "space_group": "I4_1/amd", "property": "magnetic moments under pressure", "method": {"name": "r²SCAN, from cells of slightly less and more volume with the shape and atoms relaxed, at 0 K", "program": "dft", "known_error": "In our tests of r²SCAN on three strongly magnetic metals, the net moment's fall with pressure was within 12% of the measured one in two of them, but three times too small in YFe₂, and in 29 crystals whose d ln m/d ln V was 1 or more, another meta-GGA found no magnetic order in half, and typically differed by a factor of two in the rest."}, "caution": "Some of these results are doubtful; see the notes after them.", "values": {"log_moment_slope_with_log_volume": -1.2, "hydrostatic_bulk_modulus_GPa": 30.6}, "structure": {"origin_choice": 2, "cell": {"a": 5.344, "c": 31.537}, "sites": [["Ba", "8e", 0, 0.25, 0.792], ["Sr", "8e", 0, 0.25, 0.1257], ["In", "8e", 0, 0.25, 0.286], ["N", "4a", 0, 0.75, 0.125]], "relaxed_in": "r²SCAN", "starting_structure": "a calculated one, made by putting other elements into a structure from the Materials Project or the Crystallography Open Database and relaxing it with the learned potential PET-OMat"}, "ground_state": {"method": "r²SCAN", "program": "dft", "energy_above_hull_meV_per_atom": 31, "magnetic_order": "ferromagnetic", "kind_of_order_is_decided_in_this_method": false}, "notes_on_the_results": {"notes": ["With 2% less and more volume (steps of 0.02 in ln V), and the shape and atoms relaxed, in the same magnetic order, the pressure changes by +0.64 and −0.59 GPa, which is a bulk modulus of 30.6 GPa. Each 1% of volume changes a by 0.27% and c by 0.46%.", "The integral of the spin density's size, which is 0.10 μB per atom, changes by +2.41% when squeezed and by −2.37% when stretched, so d ln m/d ln V is −1.20. The net moment changes by +0.017 and −0.018 μB per formula unit.", "Its elastic constants didn't settle whether the structure is mechanically stable, and these results are for it with its symmetry kept.", "The remaining notes are on the crystal's structure and ground state.", "The magnetic order is undecided, since a rougher run with opposed spins, which are slight within the atomic spheres, ended near or below parallel spins and wasn't followed up. DFT often gives a metal weak moments that the real one lacks, so this one's may not be real."]}, "run_times": {"this_property": ["r²SCAN relaxation in a fixed cell, 5 runs (14 atoms, 243 k-points, spin-polarised): from 37 s (2 steps) to 67 s (3 steps) on 16 vCPUs (Intel Xeon), summing to 4.3 min."]}}